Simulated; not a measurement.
{"formula": "AlTi2O4", "space_group": "I-4", "property": "altermagnetism and spin splitting", "method": {"name": "r²SCAN+U (U = 1.4 eV on Ti)", "program": "dft", "known_error": "Its classing of a given order agreed with a second analysis for all 137 antiferromagnets in our tests, so it is as sure as the calculated order and structure."}, "notes": ["These values belong to the calculated collinear order, which may well not be the real one, and another order would have others.", "In the calculated order, spins are parallel out to 2.88 Å, and opposed in all of the Ti–Ti pairs at 2.94 Å and in half at 3.01 Å. The real crystal's pattern can be another.", "The remaining notes are on the crystal's structure and ground state.", "r²SCAN+U can choose the wrong magnetic order, or give one to a crystal that really has none.", "A U can give moments to a compound with one d electron that really has none, as it does the metal SrVO₃, and VO₂, whose ions really pair.", "With a U, an order of the d orbitals can distort a crystal far more than it really does."], "caution": "Some of these results are doubtful; see the notes after them.", "structure": {"cell": {"a": 5.915, "c": 8.44}, "sites": [["Al", "2a", 0, 0, 0], ["Al", "2c", 0, 0.5, 0.25], ["Ti", "8g", 0.0006, 0.2431, 0.6255], ["O", "8g", 0.0073, 0.2463, 0.8763], ["O", "8g", 0.0078, 0.7417, 0.3744]], "relaxed_in": "r²SCAN+U (U = 1.4 eV on Ti)", "starting_structure": "a calculated one from the Open Quantum Materials Database"}, "values": {"is_altermagnet": false, "largest_spin_moment_within_a_sphere_μB": 0.94, "best_other_order_less_best_altermagnet_meV_per_magnetic_atom": null}, "ground_state": {"method": "r²SCAN+U", "program": "dft", "energy_above_hull_meV_per_atom": 12, "magnetic_order": "antiferromagnetic"}, "notes_on_the_results": {"notes": ["It isn't an altermagnet, since a translation takes one spin's atoms to the other's, which makes the two spins' bands the same at every k-point. Of the orders that were searched, the best altermagnet lies within 1 meV per Ti of it, which is too close to rank. That compares the best order of each sort on the structure and k-points of the search's rougher runs, and so leaves out what each gains by relaxing.", "The remaining notes are on the crystal's structure and ground state.", "The crystal's structure is within 0.1 Å of space group Fd-3m.", "The crystal's relaxation began in space group Fd-3m with 14 atoms in the primitive cell, and didn't keep that symmetry.", "Learned potentials relaxed some other structures of this formula and put them higher, and DFT didn't calculate them, so one may still be lower.", "The lowest calculated mixture of competing phases rests on the fitted energy of Ti, with which that metal's compounds are usually off by 0.1 eV for each of its atoms, and seldom by over 0.3. Alloys and other metal-rich compounds of Ti are left out in r²SCAN+U, and one of them might lower the mixture."]}}